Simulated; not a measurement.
{"formula": "Mg2Pt3O8", "space_group": "C2/m", "property": "Seebeck coefficient against doping and temperature", "of": {"carriers": "holes"}, "method": {"name": "Boltzmann equation at a constant relaxation time, on r²SCAN's bands with spin–orbit coupling", "program": "The DFT code and BoltzTraP2 26.3.1", "known_error": "In our only tests with gaps over 1 eV in r²SCAN, on three oxides and TiCoSb, whose gaps reach 2.2 eV, it fell short of all 14 measured coefficients, typically by a third."}, "notes": ["BoltzTraP2 interpolated the bands from 280 k-points that symmetry leaves distinct, and misses further points near the edges by about 2 meV.", "Each mass is that of one parabolic band with as many holes and the same conductivity or Seebeck coefficient.", "The values without an axis are for grains of all orientations side by side. In so low a symmetry the axes are the conductivity's principal ones, which are found anew at each doping and temperature.", "While one sign of carrier conducts, the coefficient depends on how the relaxation time changes with energy, and not on its length. The second set of values has scattering in proportion to the density of states, which in doped crystals missed measurements by more, nearly always falling short, and sometimes had the wrong sign.", "Doping only moves the Fermi level in the static crystal's bands, which is crude at 10²¹ per cm³. Phonon drag and polarons are left out, and whether the crystal can be so doped or so heated isn't calculated.", "The remaining notes are on the crystal's structure and ground state.", "In our tests on compounds of Rh, Ir, Pd, Pt or Au with oxygen or a halogen, the gap in r²SCAN was typically 30 to 50% narrower than HSE06's, which may itself be too wide."], "caution": "Some of these results are doubtful; see the notes after them.", "structure": {"cell": {"a": 9.634, "b": 6.03, "c": 5.297, "beta": 100.75}, "sites": [["Mg", "4i", 0.2976, 0, 0.9202], ["Pt", "2a", 0, 0, 0], ["Pt", "4h", 0, 0.2516, 0.5], ["O", "4i", 0.1046, 0, 0.3645], ["O", "4i", 0.3961, 0, 0.6274], ["O", "8j", 0.1224, 0.2276, 0.8574]], "relaxed_in": "r²SCAN", "starting_structure": "a calculated one from the Alexandria database"}, "values": {"net_doping_per_cm3": [1e+18, 1e+19, 1e+20, 1e+21], "seebeck_coefficient_microvolt_per_K": {"300 K": [650, 453, 262, 94], "600 K": [740, 542, 345, 158], "900 K": [788, 590, 392, 199]}, "seebeck_coefficient_with_scattering_by_density_of_states_microvolt_per_K": {"300 K": [558, 361, 180, 49], "600 K": [669, 471, 276, 98], "900 K": [726, 528, 331, 142]}, "seebeck_coefficient_by_axis_microvolt_per_K": {"best conducting": {"300 K": [642, 445, 254, 82], "600 K": [729, 531, 334, 148], "900 K": [783, 585, 387, 197]}, "second": {"300 K": [660, 462, 270, 100], "600 K": [745, 547, 350, 161], "900 K": [787, 590, 392, 197]}, "third": {"300 K": [654, 457, 268, 110], "600 K": [755, 556, 360, 172], "900 K": [796, 599, 401, 206]}}, "conductivity_over_relaxation_time_1e18_per_ohm_m_s": {"300 K": [0.012, 0.12, 1.2, 10], "600 K": [0.0093, 0.093, 0.92, 8.0], "900 K": [0.007, 0.07, 0.69, 6.2]}, "conductivity_over_relaxation_time_by_axis_1e18_per_ohm_m_s": {"best conducting": {"300 K": [0.018, 0.18, 1.7, 14], "600 K": [0.012, 0.12, 1.2, 10], "900 K": [0.009, 0.09, 0.88, 7.8]}, "second": {"300 K": [0.011, 0.11, 1.1, 10], "600 K": [0.009, 0.09, 0.89, 7.9], "900 K": [0.0069, 0.069, 0.68, 6.1]}, "third": {"300 K": [0.008, 0.08, 0.78, 7.0], "600 K": [0.0066, 0.066, 0.65, 5.9], "900 K": [0.0052, 0.052, 0.52, 4.8]}}, "undoped_seebeck_coefficient_microvolt_per_K": {"900 K": -358}, "undoped_seebeck_coefficient_with_scattering_by_density_of_states_microvolt_per_K": {"900 K": -260}, "undoped_seebeck_coefficient_by_axis_microvolt_per_K": {"best conducting": {"900 K": -563}, "second": {"900 K": -194}, "third": {"900 K": -168}}, "undoped_conductivity_over_relaxation_time_1e18_per_ohm_m_s": {"900 K": 0.00024}, "undoped_conductivity_over_relaxation_time_by_axis_1e18_per_ohm_m_s": {"best conducting": {"900 K": 0.00034}, "second": {"900 K": 0.0002}, "third": {"900 K": 0.00019}}, "undoped_carriers_of_each_sign_per_cm3": {"900 K": 1.2e+16}, "fermi_level_below_the_valence_band_top_eV": {"300 K": [-0.12, -0.06, 0.0, 0.09], "600 K": [-0.32, -0.2, -0.08, 0.06], "900 K": [-0.54, -0.36, -0.18, 0.01]}, "conductivity_mass_in_electron_masses": {"300 K": [2.3, 2.3, 2.3, 2.7], "600 K": [3.0, 3.0, 3.1, 3.5], "900 K": [4.0, 4.0, 4.1, 4.5]}, "seebeck_mass_in_electron_masses": {"300 K": [3.4, 3.4, 3.5, 3.3], "600 K": [3.4, 3.4, 3.4, 3.3], "900 K": [3.3, 3.3, 3.3, 3.2]}, "highest_power_factor_over_relaxation_time_1e10_W_per_m_K2_s": {"300 K": 11, "600 K": 20, "900 K": 25}, "doping_at_that_power_factor_per_cm3": {"300 K": 4e+20, "600 K": 8e+20, "900 K": 1e+21}, "seebeck_coefficient_at_that_power_factor_microvolt_per_K": {"300 K": 155, "600 K": 176, "900 K": 199}, "gap_of_these_bands_eV": 1.79}, "ground_state": {"method": "r²SCAN", "program": "dft", "energy_above_hull_meV_per_atom": 35, "magnetic_order": "none"}, "notes_on_the_results": {"notes": ["The bands have a gap of 1.79 eV, against a gap of 1.75 eV without spin–orbit coupling.", "Within 0.3 eV of their top, the valence bands have maxima at the zone-boundary point k = (1, 0, 0) (one valley), at the zone-boundary point k = (1, 0, −0.5) (one valley, 0.04 eV lower) and at a point near k = (0.97, 0, −0.21) (2 valleys, 0.23 eV lower). Here k is in the reciprocal axes of the conventional cell. Valleys with a barrier of under 15 meV between them count as one.", "The undoped values hang on the gap, and the coefficient above all on the assumption that electrons and holes have the same relaxation time. At 900 K they hold only for a perfect crystal, since a real one's defects can outnumber so few carriers. At 900 K the coefficient can be tens of μV/K off, since the sums count no state over 18 kT from the Fermi level. At 300 and 600 K the gap is too wide for the sums to give them.", "The highest power factor is sought among the dopings of 10¹⁷ to 10²¹ per cm³ that give the coefficient the carriers' own sign, and leave the Fermi level within 0.5 eV of the gap. At 900 K it is still rising at one of those limits.", "The remaining notes are on the crystal's structure and ground state.", "Another structure of this formula, one built by analogy with a form of Ca₂Pt₃O₈, in space group R-3m, lies 8 meV per atom below the crystal."]}, "run_times": {"this_property": ["r²SCAN+SOC single point with band energies, 2 runs (13 atoms, 72 k-points): 13 s (bands at 89 k-points) and 51 s (bands at 227 k-points) on 16 vCPUs.", "BoltzTraP2, band interpolation and Boltzmann transport (13 atoms, 11 bands, 280 irreducible k-points): 5 s on 4 vCPUs (Intel Xeon).", "BoltzTraP2, band interpolation and search for valleys (13 atoms, 11 bands, 280 irreducible k-points): 2 s on 4 vCPUs (Intel Xeon).", "Together these used 18 vCPU-minutes."]}}